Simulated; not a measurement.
{"formula": "RbGdZnTe3", "space_group": "Cmcm", "property": "band gap and magnetic moments under pressure", "method": {"name": "r²SCAN+rVV10, from cells of slightly less and more volume with the shape and atoms relaxed, at 0 K", "program": "dft", "known_error": "In our tests of r²SCAN on nine mostly stiff crystals without moments, the gap's dE/d ln V was on average 1.0 eV from the measured one and its dE/dP 7 meV per GPa, though a soft crystal's error per GPa can be many times that, and those tests say nothing of a magnet's slopes."}, "notes": ["The slopes leave out spin–orbit coupling, which can change them.", "The remaining notes are on the crystal's structure and ground state.", "The gap in r²SCAN+rVV10 is typically 20 to 30% too narrow, by our tests.", "With spin–orbit coupling a gap in r²SCAN+rVV10 is usually too narrow, so it needn't be nearer the real one than the gap without.", "r²SCAN+rVV10 can choose the wrong magnetic order, or give one to a crystal that really has none."], "caution": "Some of these results are doubtful; see the notes after them.", "values": {"gap_slope_with_pressure_meV_per_GPa": null, "gap_slope_with_log_volume_eV": null, "least_direct_gap_slope_with_log_volume_eV": 0.79, "log_moment_slope_with_log_volume": 0.01, "hydrostatic_bulk_modulus_GPa": 21.4}, "structure": {"cell": {"a": 4.402, "b": 15.936, "c": 11.69}, "sites": [["Rb", "4c", 0, 0.2531, 0.25], ["Gd", "4a", 0, 0, 0], ["Zn", "4c", 0, 0.539, 0.25], ["Te", "4c", 0, 0.9357, 0.25], ["Te", "8f", 0, 0.3705, 0.5614]], "relaxed_in": "r²SCAN+rVV10", "starting_structure": "a calculated one, made by putting other elements into a structure from the Materials Project or the Crystallography Open Database and relaxing it with the learned potential PET-OMat"}, "ground_state": {"method": "r²SCAN+rVV10", "program": "dft", "energy_above_hull_meV_per_atom": 0, "band_gap_eV": 1.77, "band_gap_with_spin_orbit_eV": 1.53, "magnetic_order": "antiferromagnetic"}, "notes_on_the_results": {"notes": ["With 2% less and more volume (steps of 0.02 in ln V), and the shape and atoms relaxed, in the same magnetic order, the pressure changes by +0.45 and −0.40 GPa, which is a bulk modulus of 21.4 GPa. Each 1% of volume changes a by 0.19%, b by 0.61% and c by 0.21%.", "The r²SCAN+rVV10 gap changes by −46 meV when squeezed and by +18 meV when stretched. Those make no single slope, as the bottom of the conduction bands moves to another k-point when stretched. The squeezed side alone gives a dE/d ln V of 2.29 eV and the stretched side 0.88, and neither counts as a result.", "The least direct gap changes by −17 meV when squeezed and by +15 meV when stretched, so its dE/d ln V is 0.79 eV and its dE/dP is −37.1 meV per GPa.", "The integral of the spin density's size, which is 1.20 μB per atom, changes by −0.01% when squeezed and by +0.01% when stretched, so d ln m/d ln V is 0.01.", "A slope of under 1 eV in the volume is within the method's error, so even its sign is unsure.", "The remaining notes are on the crystal's structure and ground state.", "The ground state's band edges weren't searched for again with spin–orbit coupling, so its gap with that may be too wide."]}, "run_times": {"this_property": ["r²SCAN+rVV10 relaxation in a fixed cell, 7 runs (24 atoms, 60 k-points, spin-polarised): from 63 s (1 step) to 2.2 min (4 steps) on 16 vCPUs (Intel Xeon), summing to 12 min.", "r²SCAN+rVV10 single point with band energies, 3 runs (24 atoms, 60 k-points, bands at 22 k-points, spin-polarised): 57 to 72 s each on 16 vCPUs (Intel Xeon), summing to 3.3 min.", "Together these used 4.0 vCPU-hours."]}}